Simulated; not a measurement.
{"formula": "C6H5NS4", "space_group": "P2_1/c", "property": "orbital make-up of the electronic states", "method": {"name": "r²SCAN+rVV10, with Löwdin's projections of the states", "program": "our DFT code", "known_error": "In our tests on 61 crystals, our DFT code and VASP agreed within 0.05 eV on a centre and 1 point on a share nine times in ten, but another choice of orbitals often changes a share by 10 to 60% of itself, and typically moves a centre by 0.1 eV, or by 0.3 for an early metal's d and 0.7 for a metal's p."}, "notes": ["Our DFT code projects the states on free atoms' orbitals, made orthogonal by Löwdin's method, and our own script averages over energy, so counts and shares are approximate.", "A shell's centre is the mean energy of the middle 80% of its filled states, over all its element's atoms, and its marks are the means around their 10% and 90% points. Its count includes its share of the bonds, so a formally empty shell has one too.", "Energies are from the valence-band top, and states are counted down to −12 eV. A shell may have gaps between its marks, so its centre is a mean and needn't be a level. Weight in a distant band can pull a mark far out, and the centre too.", "The shares of the highest filled and the lowest empty state are means over any states that are degenerate with them. Those within 0.3 eV can differ, since a flatter band nearby can outweigh that state.", "The rest of the states lies in shells that aren't named, such as most elements' outer s, or in no orbital, as between the atoms.", "The remaining notes are on the crystal's structure and ground state.", "In a crystal of molecules, the gap in r²SCAN+rVV10 was typically 35 to 45% narrower than by G₀W₀ in our tests."], "caution": "Some of these results are doubtful; see the notes after them.", "structure": {"cell": {"a": 5.269, "b": 10.381, "c": 15.547, "beta": 94.53}, "sites": [["C", "4e", 0.0194, 0.0901, 0.2371], ["C", "4e", 0.054, 0.5804, 0.3481], ["C", "4e", 0.158, 0.6989, 0.5062], ["C", "4e", 0.2825, 0.6758, 0.9795], ["C", "4e", 0.3517, 0.0758, 0.7694], ["C", "4e", 0.4866, 0.1472, 0.4671], ["H", "4e", 0.0748, 0.7104, 0.5678], ["H", "4e", 0.1735, 0.1502, 0.2643], ["H", "4e", 0.1502, 0.5954, 0.9835], ["H", "4e", 0.2936, 0.6196, 0.513], ["H", "4e", 0.3339, 0.6806, 0.9125], ["N", "4e", 0.2983, 0.1266, 0.4261], ["S", "4e", 0.1048, 0.1526, 0.07], ["S", "4e", 0.1395, 0.4958, 0.1935], ["S", "4e", 0.3034, 0.027, 0.8732], ["S", "4e", 0.4253, 0.6813, 0.7509]], "relaxed_in": "r²SCAN+rVV10", "starting_structure": "a measured one from the Crystallography Open Database"}, "values": {"filled_shells": {"C 2p": {"electrons_per_atom": 2.7, "centre_eV": -5.68, "lower_mark_eV": -9.2, "upper_mark_eV": -2.7}, "H 1s": {"electrons_per_atom": 0.6, "centre_eV": -6.32, "lower_mark_eV": -10.2, "upper_mark_eV": -3.4}, "N 2p": {"electrons_per_atom": 3.5, "centre_eV": -3.87, "lower_mark_eV": -5.3, "upper_mark_eV": -3.1}, "S 3p": {"electrons_per_atom": 3.9, "centre_eV": -3.28, "lower_mark_eV": -7.5, "upper_mark_eV": -0.4}}, "shares_within_0.3_eV_of_the_valence_band_top_percent": {"S 3p": 75, "C 2p": 22, "the rest": 2}, "shares_within_0.3_eV_of_the_conduction_band_bottom_percent": {"S 3p": 47, "C 2p": 43, "H 1s": 1, "the rest": 9}, "shares_of_the_highest_filled_state_percent": {"S 3p": 71, "C 2p": 27, "the rest": 2}, "shares_of_the_lowest_empty_state_percent": {"S 3p": 47, "C 2p": 43, "H 1s": 1, "the rest": 9}}, "ground_state": {"method": "r²SCAN+rVV10", "program": "our DFT code", "energy_above_hull_meV_per_atom": 276, "magnetic_order": "none"}, "notes_on_the_results": {"notes": ["What a shell has below the lowest energy that is counted, as in the 2s bands of N, O and F, is left out, so its count can be short. That limit may run through a band here, so the marks and centres of H 1s may depend on it.", "The remaining notes are on the crystal's structure and ground state.", "Its volume ends 8% smaller than in the measured structure from which it began. The calculation leaves out thermal and zero-point expansion."]}, "run_times": {"this_property": ["Our DFT code, r²SCAN+rVV10 single point with density of states (64 atoms, 45 k-points, 264-point k-mesh for the density of states): 2.3 min on 16 vCPUs (AMD EPYC)."]}}